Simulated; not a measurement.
{"formula": "Bi2Cu2ThO4Te2", "space_group": "I4/mmm", "property": "relaxed structure and formation energy", "method": {"name": "r²SCAN", "program": "our DFT code", "known_error": "On oxides and halides in our tests, it missed measured formation enthalpies by 0.07 eV per atom and volumes by 1% on average. Its competing phases and elements may have used any of our builds. Put on one zero, their energies agreed within 0.13 meV per atom in nine of ten, but about one magnetic run in fifty ended in another state."}, "notes": ["A learned potential took the relaxation's first steps, and DFT finished it. No distortion of lower symmetry was looked for, except any that an order of spins or orbitals brings, so the crystal may be unstable against one.", "The values with spin–orbit coupling rest on a further run, with no atom moved. All the others leave it out. In our tests on ThN and ThTe, the coupling raised the formation energy by 0.01 eV per atom in our DFT code, but by 0.06 and 0.03 in VASP.", "The hull is built from a list of measured and predicted phases of these elements, in the same method. Most of those were relaxed by a learned potential and then loosely by DFT, which in a few left the potential's cell as it was.", "In our tests the cohesive energies of 22 transition metals missed by 0.4 eV per atom on average, and a compound carries its elements' errors in proportion.", "In our tests the cohesive energies of Th to Cm missed by up to 1 eV per atom.", "Without spin–orbit coupling, which lowers free atoms of Tl, Pb, Bi and Po, the cohesive energy is too high.", "Our list of phases has no other structure of this formula, so none was compared.", "Thorium has no stable isotope, so this crystal is radioactive.", "r²SCAN puts Cu's and Ag's filled d levels too high, so such a compound's gap is typically 0.8 to 1.5 eV too narrow, and can close."], "caution": "Some of these results are doubtful; see the notes after them.", "values": {"formation_energy_eV_per_atom": -1.559, "energy_above_hull_meV_per_atom": 38, "cohesive_energy_eV_per_atom": 4.67, "band_gap_eV": 0.0, "states_at_fermi_level_per_eV_per_atom": 0.009, "unenhanced_sommerfeld_coefficient_mJ_per_K2_per_mol_of_atoms": 0.02, "density_g_per_cm3": 9.08, "volume_Å3_per_atom": 18.23, "magnetic_order": "none", "formation_energy_with_spin_orbit_eV_per_atom": -1.483, "band_gap_with_spin_orbit_eV": 0.0, "states_at_fermi_level_with_spin_orbit_per_eV_per_atom": 0.019, "dimensions_of_bonding": 3, "is_polar": false, "nearest_neighbours_Å": {"Bi–O": 2.35, "Th–O": 2.43, "Cu–Te": 2.65}, "neighbours": {"Bi": "4 O at 2.35 Å and 4 Te at 3.42 Å [BiO₄Te₄ square antiprism]", "Cu": "4 Te at 2.65 Å and 4 Cu at 2.83 Å [CuTe₄ tetrahedron, angles 98 to 115°]", "Th": "8 O at 2.43 Å [ThO₈ cube]", "O": "2 Bi at 2.35 Å and 2 Th at 2.43 Å", "Te": "4 Cu at 2.65 Å and 4 Bi at 3.42 Å"}, "shortest_distances_of_other_pairs_Å": {"Bi–Th": 3.85}, "lowest_mixture_of_other_formulas": [{"formula": "Bi2O2Te", "space_group": "I4/mmm", "share_of_atoms": 0.455, "formation_energy_eV_per_atom": -0.953, "structure_is_from": "the Materials Project"}, {"formula": "ThO2", "space_group": "Fm-3m", "share_of_atoms": 0.273, "formation_energy_eV_per_atom": -4.194, "structure_is_from": "the Materials Project"}, {"formula": "Cu7Te4", "space_group": "P-3m1", "share_of_atoms": 0.25, "formation_energy_eV_per_atom": -0.081, "structure_is_from": "OQMD"}, {"formula": "Cu", "share_of_atoms": 0.023}], "energy_above_that_mixture_meV_per_atom": 38}, "structure": {"cell": {"a": 4.004, "c": 25.024}, "sites": [["Bi", "4e", 0, 0, 0.3955], ["Cu", "4d", 0, 0.5, 0.25], ["Th", "2a", 0, 0, 0], ["O", "8g", 0, 0.5, 0.0552], ["Te", "4e", 0, 0, 0.1809]], "relaxed_in": "r²SCAN", "before_relaxation": {"source": "a calculated one from the Alexandria database", "space_group": "I4/mmm", "cell": {"a": 4.023, "c": 25.19}, "sites": [["Bi", "4e", 0, 0, 0.3954], ["Cu", "4d", 0, 0.5, 0.25], ["Th", "2a", 0, 0, 0], ["O", "8g", 0, 0.5, 0.0549], ["Te", "4e", 0, 0, 0.1804]]}}, "notes_on_the_results": {"notes": ["The states at the Fermi level are averaged over about 0.1 eV. The mesh of k-points doesn't resolve so few, so they and the Sommerfeld coefficient are only rough.", "Through its 4 O and 4 Te, Bi shares faces with 4 Bi, edges with 4 Cu and 4 Th, and corners with 4 Bi and 8 Cu. Through its 4 Te, Cu shares edges with 4 Bi and 4 Cu, and corners with 8 Bi and 4 Cu (Cu–Te–Cu 98°). Through its 8 O, Th shares edges with 8 Bi and 4 Th.", "The strongest bonds, judged by their lengths, form layers, but the longer bonds between those, of which the shortest is Bi–Te at 3.42 Å, add up to enough for the network to count as three-dimensional.", "The formation energy is relative to rhombohedral Bi, fcc Cu, fcc Th, O₂ molecules and trigonal Te.", "No lower state came from starting with parallel spins.", "Any gap is under 0.05 eV, as the valence and conduction bands touch or nearly do.", "With spin–orbit coupling it has no gap, as the valence and conduction bands touch. Without it there is none, as they touch."]}, "run_times": {"relaxation_and_ground_state": ["The learned potential PET-MAD, first guess at the structure, which DFT may not use (11 atoms): 17 s on 4 vCPUs (AMD EPYC).", "Our DFT code, r²SCAN single point, 4 runs (11 atoms): from 25 s (243 k-points, light settings) to 52 s (243 k-points, spin-polarised, light settings) on 4 vCPUs (Intel Xeon), summing to 2.4 min.", "Our DFT code, r²SCAN relaxation, 2 runs (11 atoms): 14 s (200 k-points, 7 steps) and 19 s (576 k-points, 2 steps) on 16 vCPUs (Intel Xeon).", "Our DFT code, r²SCAN single point with band energies, 2 runs (11 atoms, 256 k-points): 11 s (bands at 107 k-points) and 29 s (bands at 348 k-points) on 16 vCPUs (Intel Xeon).", "Our DFT code, r²SCAN single point with band energies (11 atoms, 256 k-points, bands at 10 k-points): 25 s on 4 vCPUs (Intel Xeon).", "Our DFT code, r²SCAN single point with density of states (11 atoms, 147 k-points, 1,176-point k-mesh for the density of states): 9 s on 16 vCPUs (Intel Xeon).", "Our DFT code, r²SCAN+SOC single point with density of states (11 atoms, 147 k-points, 1,176-point k-mesh for the density of states): 2.0 min on 16 vCPUs (Intel Xeon).", "Our DFT code, r²SCAN+SOC single point with band energies (11 atoms, 147 k-points, bands at 9 k-points): 13 s on 16 vCPUs (Intel Xeon).", "Together these used 69 vCPU-minutes."]}}